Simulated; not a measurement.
{"formula": "Mg5Au6Al", "space_group": "Immm", "property": "orbital make-up of the electronic states", "method": {"name": "r²SCAN, with Löwdin's projections of the states", "program": "our DFT code", "known_error": "In our tests on 61 crystals, our DFT code and VASP agreed within 0.05 eV on a centre and 1 point on a share nine times in ten, but another choice of orbitals often changes a share by 10 to 60% of itself, and typically moves a centre by 0.1 eV, or by 0.3 for an early metal's d and 0.7 for a metal's p."}, "notes": ["Our DFT code projects the states on free atoms' orbitals, made orthogonal by Löwdin's method, and our own script averages over energy, so counts and shares are approximate.", "A shell's centre is the mean energy of the middle 80% of its filled states, over all its element's atoms, and its marks are the means around their 10% and 90% points. Its count includes its share of the bonds, so a formally empty shell has one too.", "Energies are from the Fermi level, and states are counted down to −12 eV, or −17 for Al 3p. A shell may have gaps between its marks, so its centre is a mean and needn't be a level. Weight in a distant band can pull a mark far out, and the centre too.", "Densities of states are of both spins, and are converged to about 5%, except beside narrow peaks and in dips. Those at the Fermi level are averaged over about 0.1 eV, so beside a steep edge they take in its tail.", "These states are calculated without spin–orbit coupling, which would split Au 5d."], "caution": "Some of these results are doubtful; see the notes after them.", "structure": {"cell": {"a": 4.567, "b": 6.611, "c": 13.706}, "sites": [["Mg", "2a", 0, 0, 0], ["Mg", "4i", 0, 0, 0.3256], ["Mg", "4j", 0.5, 0, 0.1645], ["Au", "4h", 0, 0.2331, 0.5], ["Au", "8l", 0, 0.2597, 0.1601], ["Al", "2d", 0.5, 0, 0.5]], "relaxed_in": "r²SCAN", "starting_structure": "a calculated one from the Alexandria database"}, "values": {"filled_shells": {"Au 5d": {"electrons_per_atom": 9.8, "centre_eV": -5.24, "lower_mark_eV": -6.4, "upper_mark_eV": -4.0}, "Al 3p": {"electrons_per_atom": 2.9, "centre_eV": -4.24, "lower_mark_eV": -7.6, "upper_mark_eV": -0.7}}, "states_at_the_fermi_level_per_eV_per_atom": 0.26, "mean_states_per_eV_per_atom_in_ranges_from_the_fermi_level": {"−1.5 to 0 eV": 0.27, "−0.3 to 0 eV": 0.25, "0 to 0.3 eV": 0.26, "0 to 1.5 eV": 0.26}, "shares_at_the_fermi_level_percent": {"Al 3p": 12, "Au 5d": 10, "the rest": 78}, "states_at_the_fermi_level_per_eV_per_atom_of_its_element": {"Au 5d": 0.052, "Al 3p": 0.39}}, "ground_state": {"method": "r²SCAN", "program": "our DFT code", "energy_above_hull_meV_per_atom": 6, "magnetic_order": "none"}, "notes_on_the_results": {"notes": ["Within 1.5 eV of the Fermi level the density of states, per eV and atom and averaged over about 0.1 eV, is highest (0.29) at the lower end of that range. Within 1.5 eV of the Fermi level it is lowest (0.24) at +0.75 eV.", "The rest of the states lies in shells that aren't named, such as most elements' outer s, or in no orbital, as between the atoms. At the Fermi level it is so large that the named shells are a poor description. Most metals' empty p shells aren't projected on, so their neighbours' counts and shares take in part of that weight."]}, "run_times": {"this_property": ["Our DFT code, r²SCAN single point with density of states (12 atoms, 8×8×8 k-mesh, 15×15×15 k-mesh for the density of states): 60 s on 16 vCPUs (AMD EPYC)."]}}